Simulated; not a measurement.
{"formula": "Sr3Cu2O6", "space_group": "I4/mmm", "property": "magnetocrystalline anisotropy and orbital moments", "method": {"name": "r²SCAN with spin–orbit coupling, by second variation with a local stand-in for r²SCAN's exchange–correlation kernel in the spins' response", "program": "dft", "known_error": "On 20 ferromagnetic metals in our tests, given their measured structures and orders, it had the measured easy direction for 15 and the anisotropy constant within a factor of two for 10, but another order can reverse its sign."}, "notes": ["These values belong to the calculated collinear order, which may well not be the real one, and another order would have others.", "The finest k-mesh has 1,512 points, with 163 empty bands and a smearing of 0.1 eV.", "An element's sites are numbered as they come in the structure.", "The remaining notes are on the crystal's structure and ground state.", "Without a U, r²SCAN can turn an insulating oxide or halide with moments into a metal.", "r²SCAN can give a metal moments that are too large, or that the real one lacks, and can choose the wrong order."], "structure": {"cell": {"a": 3.844, "c": 19.873}, "sites": [["Sr", "2a", 0, 0, 0], ["Sr", "4e", 0, 0, 0.1791], ["Cu", "4e", 0, 0, 0.401], ["O", "4e", 0, 0, 0.3035], ["O", "8g", 0, 0.5, 0.0861]], "relaxed_in": "r²SCAN", "starting_structure": "a calculated one from the Alexandria database"}, "values": {"anisotropy_constant_MJ_per_m3": null}, "ground_state": {"method": "r²SCAN", "program": "dft", "energy_above_hull_meV_per_atom": 62, "magnetic_order": "antiferromagnetic"}, "notes_on_the_results": {"notes": ["None of the figures below is given as a value, since it is an oxide or a halide that comes out as a metal, which is often false and then spoils the anisotropy.", "Spin–orbit coupling is added to the collinear state by second variation. In r²SCAN the spin moments within atomic spheres are Cu ±0.68, O1 ±0.32 μB. The magnetic atoms are taken to be those of Cu.", "The spins come out lying in the plane at right angles to c. Along c they cost 0.119 meV per magnetic atom more, so K = −0.260 MJ/m³, to within about 0.011 from the k-points and their smearing. The order has less symmetry than the crystal, and this is for the domain whose spins are reversed by the shortest step along [1 −1 1] and kept by that along [111].", "Orbital moments within atomic spheres, in second variation, with the spins along c and then along [110], and positive where parallel to the atom's spin: Cu 0.050 and 0.049; O1 0.000 and −0.005 μB.", "In the calculated order, spins are opposed in all of the Cu–Cu pairs at 3.84 Å and in all at 3.94 Å. The real crystal's pattern can be another."]}, "run_times": {"this_property": ["r²SCAN single point with force-theorem magnetic anisotropy, 2 runs (22 atoms, 189 k-points, spin-polarised): 62 s and 4.5 min (1,512-point k-mesh for the non-self-consistent bands) on 16 vCPUs (AMD EPYC).", "pymatgen, Ewald sums of magnetic dipoles: 1 s on 4 vCPUs (Intel Xeon).", "Together these used 89 vCPU-minutes."]}}